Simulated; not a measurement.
{"formula": "CuV2S4", "space_group": "Fd-3m", "property": "sound speeds, the Debye temperature, and rough estimates of the thermal conductivity", "method": {"name": "Christoffel's equation for sound, starting from the crystal as relaxed in optB88-vdW", "program": "VASP 6.6.1", "run_in": "optB88-vdW", "by_quantity": ["Debye temperature, longitudinal speed of sound, transverse speed of sound: optB88-vdW, from the elastic constants"], "in_general": "The elastic constants, from strained cells in the ground state's own method, give the speeds and the Debye temperature. Cahill's model gives the conductivity of a glass, and Slack's formula a rough one for the crystal, with no scattering calculated and the anharmonicity guessed from Poisson's ratio. In our test on 51 measured crystals, with r²SCAN's elastic constants, Slack's was typically off by a factor of 2.6, either way. The ground state's own program gives the stresses. Our own scripts fit the elastic constants to them, and apply the published formulas.", "caveats": ["The ground state's runs didn't search the filling of the open d or f shell, so a state of lower energy, perhaps with a gap, may have been missed."]}, "values": {"longitudinal_sound_speed_of_a_polycrystal_in_km/s": 5.86, "shear_sound_speed_of_a_polycrystal_in_km/s": 2.87, "Debye_mean_of_the_sound_speeds_in_km/s": 3.22, "highest_sound_speed_in_any_direction_in_km/s": 5.88, "lowest_sound_speed_in_any_direction_in_km/s": 2.81, "acoustic_impedance_of_a_polycrystal_in_MRayl": 23.9, "Debye_temperature_from_the_elastic_constants_in_K": 373, "least_lattice_thermal_conductivity_at_300_K_by_Cahill's_model_in_W/(m_K)": 0.86, "lattice_thermal_conductivity_at_300_K_by_Slack's_formula_in_W/(m_K)": null}, "structure": {"origin_choice": 2, "cell": {"a": 9.847}, "sites": [["Cu", "8a", 0.125, 0.125, 0.125], ["V", "16d", 0.5, 0.5, 0.5], ["S", "32e", 0.2559, 0.2559, 0.2559]], "relaxed_in": "optB88-vdW", "starting_structure": "a calculated one from the Materials Project"}, "notes_on_the_results": {"notes": ["Sound, from the elastic constants by VASP's optB88-vdW: in a polycrystal 5.86 km/s lengthwise and 2.87 in shear, from a bulk modulus of 95.4 GPa, a shear modulus of 33.6 GPa and a density of 4.09 g/cm³. Its acoustic impedance is 23.9 MRayl.", "The three waves' speeds in km/s are 5.82, 2.91 and 2.91 along a. Over all directions they range from 2.81 to 5.88.", "Debye temperature: 373 K, from a mean speed of 3.22 km/s, which is over the single crystal's directions and weights the slowest waves most.", "Cahill's model gives 0.86 W/(m K) at 300 K for the conductivity that its lattice would have as a glass, which is roughly the least that it could have.", "In optB88-vdW it is a metal, whose electrons carry and scatter heat, so Slack's estimate is left out."]}, "run_times": {"this_calculation": ["The learned potential PET-OMat, finite-difference Hessian to precondition DFT's relaxation, 5 runs (14 atoms): 9 to 12 s each on 4 vCPUs (Intel Xeon), summing to 54 s.", "VASP, optB88-vdW relaxation in a fixed cell for the elastic constants, 5 runs (14 atoms, 9×9×9 k-mesh, spin-polarised): from 12 min (2 steps) to 79 min (3 steps) on 16 vCPUs (Intel Xeon), summing to 3.7 h.", "Together these used 59 vCPU-hours."]}}